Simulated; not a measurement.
{"formula": "Cs2KIn3F12", "space_group": "R-3m", "property": "elastic stiffness", "method": {"name": "r²SCAN, from the stresses under small strains with the atoms relaxed, at 0 K", "program": "dft", "known_error": "In our tests of r²SCAN on semiconductors and insulators without moments, the bulk modulus was typically 6% from the measured one (167 crystals), and the shear modulus 4%, mostly too high (57)."}, "notes": ["The remaining notes are on the crystal's structure and ground state.", "The gap of a halide in r²SCAN is typically 25 to 35% too narrow, by our tests."], "caution": "Some of these results are doubtful; see the notes after them.", "values": {"bulk_modulus_GPa": null, "shear_modulus_GPa": null, "young_modulus_GPa": null, "poisson_ratio": null, "elastically_stable": null, "elastic_constants_GPa": null, "density_g_per_cm3": 4.2}, "structure": {"cell": {"a": 8.006, "c": 18.739}, "sites": [["Cs", "6c", 0, 0, 0.3819], ["K", "3a", 0, 0, 0], ["In", "9d", 0.5, 0, 0.5], ["F", "18h", 0.1283, 0.8717, 0.155], ["F", "18h", 0.1534, 0.8466, 0.7263]], "relaxed_in": "r²SCAN", "starting_structure": "a calculated one from the Alexandria database"}, "ground_state": {"method": "r²SCAN", "program": "dft", "energy_above_hull_meV_per_atom": 18, "magnetic_order": "none"}, "notes_on_the_results": {"notes": ["A strain of about 1% moves atoms by up to 0.46 Å, too far for the stresses to be taken as linear in it, so there are no reliable elastic constants. The crystal is very soft along that motion, or unstable. Atoms of the site F1, counting that element's sites in the structure's order, move furthest, one of them roughly along c, under the strain ε₃ = −1%, ε₄ = −0.7%, ε₅ = +1.3% (x along a and y in the plane of a and b).", "A linear fit to the stresses all the same gives, in GPa, C₁₁ = 34.2, C₁₂ = 37.7, C₁₃ = 11.5, C₃₃ = 17.8, C₄₄ = −38.6, C₁₄ = −23.6 (atoms relaxed under strains of about 1%, x along a and y in the plane of a and b). By those the crystal would be mechanically unstable, but such a fit can't show that it is. These numbers may be far off, and don't count as results."]}, "run_times": {"this_property": ["r²SCAN relaxation in a fixed cell for the elastic constants, 4 runs (18 atoms, 4×4×4 k-mesh, 9 steps): 29 to 47 s each on 16 vCPUs (Intel Xeon), summing to 2.5 min."]}}